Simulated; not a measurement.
{"formula": "Sr2Pt4SnAs3", "space_group": "P-4m2", "property": "Bader charges", "method": {"name": "r²SCAN, with Bader's analysis of the density", "program": "our DFT code", "known_error": "In our tests on over 100 crystals, our DFT code's and VASP's mean charges of an element differed by 0.01 e in the median, and by about 0.3 e at most, in perchlorates, where our DFT code's match a calculation with all the electrons."}, "notes": ["Sites are numbered by element in the order of the structure's list, and are given only where an element's atoms differ by 0.05 e or more.", "A Bader charge is not an oxidation state: in a salt it's usually smaller, and in an alloy it also counts how the atoms share the space.", "Our own script averages the atoms' charges, and gives any maximum of the density on a bond between two like atoms of a non-metal or metalloid to those atoms.", "Electrons between the atoms, as in an electride, count as an atom's unless the density has a maximum there.", "The values leave out spin–orbit coupling."], "values": {"mean_charges_e": {"Sr": 1.44, "Pt": -0.82, "Sn": 0.62, "As": -0.07}, "charges_of_unlike_sites_e": {"Pt1": -0.6, "Pt2": -0.6, "Pt3": -1.05, "As1": -0.12, "As2": -0.04}, "mean_basin_volumes_Å3": {"Sr": 18.0, "Pt": 23.7, "Sn": 19.7, "As": 19.0}}, "structure": {"cell": {"a": 4.487, "c": 10.31}, "sites": [["Sr", "2g", 0, 0.5, 0.2399], ["Pt", "1a", 0, 0, 0], ["Pt", "1b", 0.5, 0.5, 0], ["Pt", "2g", 0, 0.5, 0.6365], ["Sn", "1c", 0.5, 0.5, 0.5], ["As", "1d", 0, 0, 0.5], ["As", "2g", 0, 0.5, 0.8768]], "relaxed_in": "r²SCAN", "starting_structure": "a calculated one from the Alexandria database"}, "ground_state": {"method": "r²SCAN", "program": "our DFT code", "energy_above_hull_meV_per_atom": 127, "magnetic_order": "none"}, "run_times": {"this_property": ["Our DFT code, r²SCAN single point with Bader charges (10 atoms, 432 k-points): 27 s on 4 vCPUs (AMD EPYC)."]}}